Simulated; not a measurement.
{"formula": "Eu6OsO12", "space_group": "R-3", "property": "electric field gradients and quadrupole couplings", "method": {"name": "r²SCAN", "program": "dft", "known_error": "These runs use the DFT code's usual PAW data, as the ground state did."}, "notes": ["The gradients are for atoms at rest. Vzz is the tensor's principal value of largest size. A coupling is the size of eQVzz/h, for the isotope's tabulated quadrupole moment Q (Stone, IAEA, INDC(NDS)-0833, 2021). A site's number counts its element's sites in the structure's order.", "Spin–orbit coupling is left out, which can move the gradients at and beside Eu and Os. In our tests it moved some heavy elements' by next to nothing, and Bi's in Bi₂Se₃ by over half.", "We haven't compared a gradient at Os with measurement, so the known error doesn't cover it.", "The gradients are those of the magnetic state, whose order, uneven filling of the orbitals or slight distortion can give a site a gradient or an asymmetry that the structure's symmetry forbids. Where it makes a site's atoms differ, the largest is given. An NQR line leaves out the hyperfine field of that order, which would split it.", "The gradient at Os depends on how its open d shell is filled, which spin–orbit coupling, left out here, can change. In our tests on four salts of Fe with nearly degenerate d orbitals, the splittings were mostly 1.6 to 3 times too large.", "The remaining notes are on the crystal's structure and ground state.", "r²SCAN can make the volume of a compound of divalent Eu 5% too small. It also binds trivalent Eu too weakly, by about 0.6 eV for each Eu atom beyond its usual error, in our test against measurement.", "The magnetic orders were compared without spin–orbit coupling, which is strong on Os, and can change which is lowest.", "r²SCAN can give a metal moments that are too large, or that the real one lacks, and can choose the wrong order."], "caution": "Some of these results are doubtful; see the notes after them.", "structure": {"cell": {"a": 9.911, "c": 9.565}, "sites": [["Eu", "18f", 0.0464, 0.2563, 0.6498], ["Os", "3a", 0, 0, 0], ["O", "18f", 0.0334, 0.2261, 0.402], ["O", "18f", 0.0432, 0.1823, 0.8923]], "relaxed_in": "r²SCAN", "starting_structure": "a guess, made by putting other elements into another crystal's structure, and relaxing or resizing it with learned potentials"}, "values": {"sites": {"Eu": {"Vzz_1e21_V_per_m2": null}, "Os": {"Vzz_1e21_V_per_m2": -4.34, "asymmetry": 0.0, "Vzz_axis": "along c", "isotope": "189Os", "quadrupole_coupling_size_MHz": 90.2, "highest_NQR_line_MHz": 45.1}, "O1": {"Vzz_1e21_V_per_m2": 0.57, "asymmetry": 0.53, "isotope": "17O", "quadrupole_coupling_size_MHz": 0.355, "highest_NQR_line_MHz": 0.101}, "O2": {"Vzz_1e21_V_per_m2": 4.4, "asymmetry": 0.23, "isotope": "17O", "quadrupole_coupling_size_MHz": 2.73, "highest_NQR_line_MHz": 0.81}}}, "ground_state": {"method": "r²SCAN", "program": "dft", "energy_above_hull_meV_per_atom": 0, "magnetic_order": "ferromagnetic", "kind_of_order_is_decided_in_this_method": false}, "notes_on_the_results": {"notes": ["In 10²¹ V/m², Vzz comes out as −8.26 (asymmetry 0.91) at Eu. That isn't given as a value, since the f shell isn't half full, and this calculation can't be relied on for which of its orbitals are filled.", "By Löwdin's projections in the DFT code, Os's d orbitals hold 5.54 electrons, and dxy + dx²−y² − (dxz + dyz)/2 − dz² is −0.20, with z along the axis of Vzz. These counts move charge from anions to cations, so they compare only between sites with like neighbours, and to about 0.03 electron. A positive imbalance makes Vzz more positive, but uneven p orbitals, which aren't counted, often outweigh it.", "At O1 and O2, a coarser mesh of k-points may change the gradient by up to a quarter, or by 0.04 × 10²¹ V/m² where it is small.", "Where the asymmetry is near 1, Vzz's sign and axis say little.", "The remaining notes are on the crystal's structure and ground state.", "Its Eu has a moment of about 6 μB, which marks it as trivalent, or nearly so. The real trivalent ion has no moment in its ground state, since its orbital moment, which is left out here, cancels its spin. r²SCAN also puts its one empty majority-spin 4f level at or just above the Fermi level, which closes any real gap or makes it far too narrow.", "The magnetic order is undecided, since the lowest states are too close to rank with confidence.", "The Os ions lie on a symmetry axis and, by a rough count from the net moment, may have their d level partly filled, and no run started from a Jahn–Teller distortion that alternates from ion to ion. So r²SCAN could have missed a gap that needs such a distortion, or an order of the orbitals or charges.", "r²SCAN puts europium's filled 4f states too high, which often closes a gap, and then makes its magnetic order unreliable. In that functional the crystal's electrons nearly fill whole bands, so the real one may well be a semiconductor.", "Spin–orbit coupling takes the ground state's density of states at the Fermi level from 0.71 to 0.53 per eV per atom. So large a change may come from a sharp peak, and is then unreliable."]}, "run_times": {"this_property": ["r²SCAN single point with electric field gradients (19 atoms, 800 k-points, spin-polarised): 2.9 min on 16 vCPUs (Intel Xeon).", "r²SCAN single point with electric field gradients on a coarser k-mesh as a check (19 atoms, 325 k-points, spin-polarised): 69 s on 16 vCPUs (Intel Xeon).", "r²SCAN single point (19 atoms, 432 k-points, spin-polarised): 98 s on 16 vCPUs (AMD EPYC).", "Together these used 91 vCPU-minutes."]}}